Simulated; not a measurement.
{"formula": "Ca2MgWO6", "space_group": "C2/m", "property": "effective masses", "method": {"name": "r²SCAN without spin–orbit coupling or phonons, as the bare bands' conductivity masses, averaged over each edge's carriers at 300 K", "program": "The DFT code and BoltzTraP2 26.3.1", "known_error": "In our tests against HSE06 with spin–orbit coupling, r²SCAN's mean masses were 8% off for the electrons of 12 semiconductors and 13% off for the holes of nine, which were mostly too light."}, "notes": ["A carrier's mass is the harmonic mean over directions.", "The distance to the next band is the least at one k-point, among the states within 0.1 eV of the edge.", "Spin–orbit coupling on its heavy atoms can change the masses markedly.", "Coordinates of k are in the reciprocal axes of the conventional cell.", "The remaining notes are on the crystal's structure and ground state.", "In a wide-gap oxide of Ti, V, Nb, Ta, Mo or W, the gap in r²SCAN is typically 0 to 15% below the measured edge of absorption, by our tests."], "caution": "Some of these results are doubtful; see the notes after them.", "values": {"electron_mass_mₑ": 1.8, "electron_masses_by_direction_mₑ": {"along b": 0.91, "along c": 1.7, "normal to the bc plane": 44}, "electron_density_of_states_mass_mₑ": 3.9, "effective_density_of_conduction_states_at_300_K_per_cm3": 1.9e+20, "conduction_bottom_at": "zone-boundary point k = (1, 0, 0)", "distance_to_the_next_conduction_band_eV": 0.17, "hole_mass_mₑ": 2.2, "hole_masses_by_direction_mₑ": {"along c": 1.5, "along b": 1.6, "normal to the bc plane": 14}, "hole_density_of_states_mass_mₑ": 3.3, "effective_density_of_valence_states_at_300_K_per_cm3": 1.5e+20, "valence_top_at": "zone-boundary point k = (1, 0, 0)", "distance_to_the_next_valence_band_eV": 0.09}, "structure": {"cell": {"a": 9.448, "b": 5.486, "c": 5.484, "beta": 125.19}, "sites": [["Ca", "4i", 0.2497, 0, 0.733], ["Mg", "2a", 0, 0, 0], ["W", "2d", 0, 0.5, 0.5], ["O", "4i", 0.2617, 0, 0.1664], ["O", "8j", 0.052, 0.2562, 0.312]], "relaxed_in": "r²SCAN", "starting_structure": "a calculated one from the Alexandria database"}, "ground_state": {"method": "r²SCAN", "program": "dft", "energy_above_hull_meV_per_atom": 19, "magnetic_order": "none"}, "notes_on_the_results": {"notes": ["With spin–orbit coupling the conduction bottom is at Γ, so the electrons' masses may differ from these.", "The remaining notes are on the crystal's structure and ground state.", "The crystal lies 19 meV per atom above another structure of this formula, a measured one (COD 2013468) in space group P2_1/c."]}, "run_times": {"this_property": ["r²SCAN single point with band energies (10 atoms, 72 k-points, bands at 121 k-points): 14 s on 4 vCPUs (AMD EPYC).", "r²SCAN single point with band energies, 4 runs (10 atoms, 72 k-points): from 7 s (bands at 320 k-points) to 9 s (bands at 286 k-points) on 16 vCPUs (AMD EPYC), summing to 32 s.", "BoltzTraP2, band interpolation and Boltzmann transport (10 atoms, 8 bands, 647 irreducible k-points): 13 s on 4 vCPUs (AMD EPYC).", "Together these used 10 vCPU-minutes."]}}